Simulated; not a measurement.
{"formula": "Ag3MnF8", "space_group": "R-3", "property": "lattice thermal conductivity", "of": {"temperature_K": 600}, "method": {"name": "the phonons' Boltzmann equation with three-phonon, four-phonon and isotope scattering but none by electrons or spins, and wave-like tunnelling between branches, on forces from r²SCAN+U", "program": "The DFT code, phono3py 4.13 and FourPhonon 1.3, with our own scripts for the force constants", "known_error": "In our tests near 300 K, some in PBEsol, crystals that were too anharmonic for this method or had imaginary modes came out at 0.3 to 4 times the measured value."}, "notes": ["The crystal is taken as perfectly ordered, and any mixing of its elements on one kind of site, as in a solid solution, would usually lower the conductivity, and greatly if their masses differ widely.", "The forces are those of the ferromagnetic state that was calculated, at 0 K. Heat that the spins carry is left out, and so is their scattering of phonons. That scattering would lower the lattice's part, above all where the spins are disordered. In r²SCAN+U the crystal has no gap, or one of under 0.1 eV. Heat that electrons carry, which is most of a good metal's, is left out, and so is their scattering of phonons. In our test, InAs, InSb and black phosphorus, whose calculated gaps are under 0.1 eV, came within 13% of their measured conductivities. Cu, TiC and θ-TaN came within 15% of the lattice's part in published calculations that have that scattering, but W was 4 times as high. Al was about 2 to 3.5 times as high as published even without it. TiN, HfN, TaC and NbC, which were checked for their high values, were 4 to 9 times as high as published lattice parts.", "An element's sites are numbered in the order in which the structure lists them.", "The supercells' electrons are smeared by 0.2 eV, which weakens any anomaly that comes from the Fermi surface.", "Wavevectors q are in the reciprocal axes of the conventional cell.", "The remaining notes are on the crystal's structure and ground state.", "r²SCAN+U can choose the wrong magnetic order, or give one to a crystal that really has none."], "caution": "Some of these results are doubtful; see the notes after them.", "structure": {"cell": {"a": 7.428, "c": 10.141}, "sites": [["Ag", "9d", 0.5, 0, 0.5], ["Mn", "3b", 0, 0, 0.5], ["F", "6c", 0, 0, 0.1454], ["F", "18f", 0.0985, 0.5417, 0.2677]], "relaxed_in": "r²SCAN+U (U = 1.7 eV on Mn)", "starting_structure": "a guess, made by putting other elements into another crystal's structure, and relaxing or resizing it with learned potentials"}, "values": {"conductivity_W_per_m_K": null}, "ground_state": {"method": "r²SCAN+U", "program": "dft", "energy_above_hull_meV_per_atom": 0, "magnetic_order": "ferromagnetic", "kind_of_order_is_decided_in_this_method": false}, "notes_on_the_results": {"notes": ["The conductivity isn't settled, since in displacements as large as thermal motion's at 600 K the cubic forces are 31.2% of the harmonic ones, and we trust force constants of the lattice at rest only up to 30%. The fitted force constants give no imaginary phonon.", "Its phonons' widths are on average 28.2% of their frequencies, counting none as over 100%, where we trust this perturbation theory only up to 8%. Without four-phonon scattering, whose calculated rates are unsure once they are so high, the mean width would be 10.4%. The solution itself came to 0.72 W/(m K), as a mean over directions. That and the figures below may be far off, and count as no values. In our tests, crystals that were too anharmonic mostly came out at 0.4 to 0.9 times their measured conductivities, but CuI at 4 times. The force constants were fitted to the forces in 118 randomly displaced supercells, without the long-range forces of Born charges, which need a gap.", "By direction, the solution came to 0.80 W/(m K) in the plane of a and b, and 0.56 along c.", "The heat capacity is 2.96 MJ/(m³ K). In displacements as large as classical thermal motion's, the cubic forces are 31% of the harmonic ones. The strongest bonds set that figure, which says little of a loosely held atom. Over all the modes, most of which carry little heat, the phonons' widths are on average 28.2% of their frequencies, and would be 10.4% without four-phonon scattering. Four-phonon collisions make 42% of the scattering of those that carry the heat.", "Half of the heat is carried by phonons below 52 cm⁻¹, and nine tenths below 286, in a spectrum that reaches 582 and whose widest gap runs from 387 to 457. Half is carried by free paths of over 0.46 nm, in modes that hold 3.1% of the heat capacity. Half is carried by phonons that are faster than 1.7 km/s, and half by those that live longer than 0.33 ps. These medians follow whichever modes still carry the heat, so more scattering can raise them.", "By frequency, in steps of 50 cm⁻¹ from zero, the shares of the heat are 48, 15, 11, 8, 3, 7 and 4%, with 4% above 350. By branch, counted from the lowest at each wavevector, the first 6 carry 17, 19, 1, 17, 1 and 1%, and the other 30 together 43%.", "These are the 8 modes with the largest shares of the heat on this mesh of 735 wavevectors, each with its number of equivalent wavevectors, its frequency, speed and lifetime, and their joint share: branch 4 at q = (1/7, 0, 0), ×6, 32 cm⁻¹, 4.0 km/s, 1.5 ps, 4.7%; branch 4 at q = (1/7, 0, 1/5), ×6, 37 cm⁻¹, 3.6 km/s, 1.3 ps, 2.9%; branch 4 at q = (0, 1/7, 1/5), ×6, 35 cm⁻¹, 3.3 km/s, 1.3 ps, 2.3%; branch 4 at q = (0, 0, 1/5), ×2, 26 cm⁻¹, 3.9 km/s, 2.2 ps, 2.2%; branch 1 at q = (1/7, 0, 0), ×6, 9 cm⁻¹, 1.3 km/s, 6.7 ps, 2.2%; branch 2 at q = (1/7, 0, 0), ×6, 13 cm⁻¹, 1.8 km/s, 2.9 ps, 1.8%; branch 2 at q = (1/7, 0, 1/5), ×6, 22 cm⁻¹, 2.4 km/s, 1.5 ps, 1.5%; branch 2 at q = (0, 1/7, 1/5), ×6, 23 cm⁻¹, 2.3 km/s, 1.6 ps, 1.3%. The modes nearest Γ also stand for the longer waves that the mesh misses, so their shares, and those of the lowest frequencies, depend on the mesh. The four-phonon rates are sampled at random, so the lifetime and share of a mode that is scattered mostly that way can be far off.", "It would be 28% higher without four-phonon scattering, the same with one isotope of each element, and the same by relaxation times, which treat every collision as resisting the flow. Tunnelling between modes gives 73% of it, or 0.53 W/(m K), which is left out of the shares of the heat above. Our own correction for the longest sound waves, which phono3py's mesh samples poorly, gives 2% of the conductivity. In grains of 100 nm, whose walls scatter every phonon, it is 0.72 W/(m K), or 100% as much. That includes 0.53 W/(m K) of tunnelling, which was calculated again with the walls' scattering added to the modes' widths. Of the heat in those grains, tunnelling aside, half is carried below 53 cm⁻¹ and nine tenths below 287, and the lowest three branches carry 37%. With tunnelling, the conductivity within such a grain is 0.79 W/(m K) along a, 0.79 along b and 0.56 along c. Tunnelling isn't calculated again for the mean values without four-phonon scattering and with one isotope of each element, but is held at 0.53 W/(m K).", "By the fitted force constants, the lowest optical mode at Γ is 18 cm⁻¹, moving the atoms mostly perpendicular to c, with 100% of its kinetic energy on F (100% on F2); and the lowest mode of the waves that double the cell, at q = (0, 0, 3/2), is 35 cm⁻¹, moving the atoms mostly perpendicular to c, with 79% of its kinetic energy on Ag and 17% on F (10% on F1). Under 40 cm⁻¹ the fit can be off by tens of cm⁻¹, and can hide a weak instability. A mode can be low because its atoms are heavy, so these shares needn't show which atom is held most loosely.", "At 600 K its phonons are strongly damped. Heat then also shifts their frequencies, which is left out, and can change the value by a third or more.", "In its harmonic spectrum, by frozen waves, a mode at Γ or on the zone's boundary is too soft, beside the calculation's noise, to be sure of its frequency or that it's real.", "The remaining notes are on the crystal's structure and ground state.", "The crystal's relaxation began in space group P-1 with 12 atoms in the primitive cell, and ended within 0.03 Å of the higher symmetry of space group R-3.", "Learned potentials relaxed some other structures of this formula and put them higher, and DFT didn't calculate them, so one may still be lower.", "The magnetic order is undecided, since the lowest states are too close to rank with confidence.", "The ground state's Fermi level lies about 0.3 eV below a gap of about 0.9 eV, with 1 hole between them for every 12 atoms.", "The crystal comes out as a metal with its U, which suits insulators: a U favours moments, and an order of charges or orbitals that would open a gap can be missed."]}, "run_times": {"this_property": ["Drawing of randomly displaced supercells: 2 s on 4 vCPUs (Intel Xeon).", "r²SCAN+U single point, 122 runs (spin-polarised): from 33 s (36 atoms, 36 k-points) to 2.7 min (60 atoms, 60 k-points) on 16 vCPUs (AMD EPYC), summing to 2.2 h.", "phono3py and FourPhonon, phonon Boltzmann transport with three-phonon scattering and randomly sampled four-phonon processes, after a fit of force constants to given forces (12 atoms, 735 three-phonon q-points): 4.6 min on 16 vCPUs (AMD EPYC).", "Together these used 36 vCPU-hours."]}}